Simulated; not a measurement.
{"formula": "PdPtAu2Sn6", "space_group": "P2_1/c", "property": "electric field gradients and quadrupole couplings", "method": {"name": "r²SCAN", "program": "our DFT code", "known_error": "These runs use's own PAW data, which differ from the ground state's."}, "notes": ["The gradients are for atoms at rest. Vzz is the tensor's principal value of largest size. A coupling is the size of eQVzz/h, for the isotope's tabulated quadrupole moment Q (Stone, IAEA, INDC(NDS)-0833, 2021). A site's number counts its element's sites in the structure's order.", "Spin–orbit coupling is left out, which can move the gradients at and beside Pt, Au and Sn. In our tests it moved some heavy elements' by next to nothing, and Bi's in Bi₂Se₃ by over half.", "We haven't compared a gradient at Pt with measurement, so the known error doesn't cover it."], "caution": "Some of these results are doubtful; see the notes after them.", "structure": {"cell": {"a": 7.185, "b": 6.586, "c": 11.982, "beta": 126.44}, "sites": [["Pd", "2a", 0, 0, 0], ["Pt", "2d", 0.5, 0, 0.5], ["Au", "4e", 0.2056, 0.1637, 0.7291], ["Sn", "4e", 0.092, 0.1663, 0.411], ["Sn", "4e", 0.2534, 0.6519, 0.416], ["Sn", "4e", 0.4137, 0.5369, 0.7507]], "relaxed_in": "r²SCAN", "starting_structure": "a calculated one from the Alexandria database"}, "values": {"sites": {"Pd": {"Vzz_1e21_V_per_m2": 2.1, "asymmetry": 0.65, "isotope": "105Pd", "quadrupole_coupling_size_MHz": 33.6, "highest_NQR_line_MHz": 9.4}, "Pt": {"Vzz_1e21_V_per_m2": 11.5, "asymmetry": 0.18}, "Au": {"Vzz_1e21_V_per_m2": 14.6, "asymmetry": 0.4, "Vzz_axis": "at 88° to its shortest bond (to Sn)", "isotope": "197Au", "quadrupole_coupling_size_MHz": 193, "highest_NQR_line_MHz": 99.2}, "Sn1": {"Vzz_1e21_V_per_m2": -18.5, "asymmetry": 0.63}, "Sn2": {"Vzz_1e21_V_per_m2": -16.5, "asymmetry": 0.05}, "Sn3": {"Vzz_1e21_V_per_m2": 20.9, "asymmetry": 0.16}}}, "ground_state": {"method": "r²SCAN", "program": "our DFT code", "energy_above_hull_meV_per_atom": 59, "magnetic_order": "none"}, "notes_on_the_results": {"notes": ["By Löwdin's projections in our DFT code, Au's d orbitals hold 9.61 electrons, and dxy + dx²−y² − (dxz + dyz)/2 − dz² is −0.06, with z along the axis of Vzz. These counts move charge from anions to cations, so they compare only between sites with like neighbours, and to about 0.03 electron. A positive imbalance makes Vzz more positive, but uneven p orbitals, which aren't counted, often outweigh it.", "The gradient at Pd and Pt is what is left of large parts that cancel. In our repeats of gradients over 0.3 × 10²¹ V/m² that passed our other checks, our DFT code's and VASP's sizes differed by over a quarter at 3 of 36 sites of Pd.", "The gradient at Au is less sure than the known error says. Those of linear gold(I) were 11 to 38% too small, and those of square-planar gold(III) up to 1.9 mm/s off, most of all where the measured one is near zero.", "At Pd, Pt, Sn1, Sn2 and Sn3, a coarser mesh of k-points may change the gradient by up to a quarter, or by 0.04 × 10²¹ V/m² where it is small."]}, "run_times": {"this_property": ["Our DFT code, r²SCAN single point with electric field gradients (20 atoms, 420 k-points): 67 s on 16 vCPUs (Intel Xeon).", "Our DFT code, r²SCAN single point with electric field gradients on a coarser k-mesh as a check (20 atoms, 200 k-points): 3.5 min on 4 vCPUs (Intel Xeon).", "Our DFT code, r²SCAN single point (20 atoms, 200 k-points): 1.7 min on 16 vCPUs (Intel Xeon).", "Together these used 59 vCPU-minutes."]}}